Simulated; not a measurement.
{"material": "amorphous CaHfO₃ on 4H-SiC", "family": "amorphous insulators on GaN and silicon carbide", "design": {"channel": "4H-SiC", "host": "Ca", "guest": "Hf", "share": 0.5, "nitrogen": 0}, "what": "one cell of amorphous CaHfO₃", "formula": "Ca21Hf21O63", "method": "Quenched from the melt with the learned potential PET-MAD, which also gave the vibrations, and relaxed with its cell in r²SCAN (our DFT code). The gap with vibrations is from one snapshot, so its difference from the gap at rest is noisy. A gap is at Γ. It passes over one filled level for every 20 anions, and up to as many empty ones that are spread over fewer than ten atoms. The optical permittivity is from r²SCAN in VASP.", "check_against_measurements": {"summary": "Barriers for holes were compared with 18 photoemission values from three groups, mostly of simple oxides on GaN. A change of insulator within one group's values was 0.63 eV off, against 1.03 eV for predicting no change, but among the metal oxides alone it was hardly better than predicting no change. Barriers for electrons failed the same check (1.6 eV off, no better than no change), and oxynitrides, the interface's own dipole and the other properties are unchecked.", "properties": {"barrier for holes": {"bar": "missed, with an error in a change of 0.63 eV, where 0.5 was allowed and predicting no change gives 1.03", "least_change_taken_as_resolved": "0.65 eV"}}, "failed": {"barrier for electrons": "an error in a change of 1.63 eV, against a bar of 0.50 and 1.60 for predicting no change"}}, "known_limit": "Against 12 measured cases on GaN and SiC, ten of this method's conduction edges were within about 0.8 eV, as often high as low. MgO's was about 3 eV too low, and that of an oxide of Al and Ti 1.5 eV too high. So a change in the barrier for electrons between insulators was no better than predicting none.", "caveats": ["By our own rule, a cell is partly crystallised if its cations' strongest Bragg peak is over half a perfect crystal's. Glassy ones have 0.15 to 0.4 of it, and some lie between.", "The hybrid's gaps of these glasses can miss those of real films by about 2 eV either way. Silica's is 9.9 eV against a measured 8.9 (Afanas'ev and Stesmans, 2000), and MgO's barriers on GaN are 2.3 eV for holes and 0.1 for electrons, against a measured 1.2 and 2.8 (Supardan and colleagues, 2019)."], "quench_ps": 13.8, "partly_crystallised": false, "density_g_cm3": 5.783, "optical_permittivity_zz": 3.357, "gap_ev": {"r2scan": 4.177, "hse06": 5.186, "dielectric_dependent_pbe0": 6.36, "dielectric_dependent_pbe0_with_vibrations": 6.183}, "cations": {"Ca": {"anions_around": 5.857, "median_bond_angstrom": 2.387}, "Hf": {"anions_around": 5.476, "median_bond_angstrom": 2.057}}, "largest_force_left_ev_angstrom": 0.019, "structure_from_learned_potential": {"lattice_angstrom": [[11.731, 0.0, 0.0], [0.0, 11.731, 0.0], [0.0, 0.0, 11.731]], "sites_fractional": [["O", 0.9714, 0.7729, 0.9855], ["Ca", 0.3476, 0.6703, 0.3898], ["Ca", 0.5287, 0.5483, 0.1819], ["Hf", 0.3085, 0.376, 0.1495], ["Ca", 0.9417, 0.9437, 0.9015], ["O", 0.378, 0.3431, 0.5182], ["O", 0.6885, 0.6869, 0.5388], ["Ca", 0.5815, 0.5351, 0.5104], ["O", 0.0776, 0.0061, 0.0542], ["O", 0.8984, 0.3311, 0.6931], ["Ca", 0.6036, 0.0542, 0.3355], ["O", 0.3829, 0.4746, 0.0313], ["O", 0.9481, 0.52, 0.8812], ["Ca", 0.6177, 0.7139, 0.9033], ["O", 0.9279, 0.3513, 0.043], ["O", 0.6559, 0.1496, 0.1612], ["O", 0.5203, 0.7194, 0.3051], ["O", 0.5708, 0.2324, 0.3798], ["O", 0.9417, 0.6157, 0.6615], ["Ca", 0.1566, 0.7965, 0.0319], ["O", 0.7514, 0.9046, 0.6566], ["O", 0.2492, 0.7623, 0.205], ["Ca", 0.7714, 0.4715, 0.7136], ["O", 0.1533, 0.4012, 0.569], ["O", 0.1428, 0.411, 0.1453], ["O", 0.0924, 0.0038, 0.2899], ["O", 0.1909, 0.6199, 0.6699], ["Hf", 0.2973, 0.468, 0.6157], ["O", 0.4862, 0.6958, 0.052], ["O", 0.1599, 0.8898, 0.6671], ["O", 0.2355, 0.0927, 0.5572], ["Hf", 0.96, 0.9793, 0.1797], ["Hf", 0.1214, 0.0518, 0.6772], ["Hf", 0.3614, 0.6311, 0.9566], ["O", 0.1641, 0.7539, 0.4558], ["O", 0.6928, 0.8984, 0.4095], ["O", 0.5257, 0.8867, 0.763], ["O", 0.9421, 0.8027, 0.5199], ["Hf", 0.8865, 0.7107, 0.1336], ["O", 0.5018, 0.0389, 0.5057], ["Ca", 0.4818, 0.171, 0.0467], ["Hf", 0.9034, 0.6808, 0.8558], ["O", 0.2809, 0.2402, 0.0392], ["O", 0.1207, 0.3489, 0.8908], ["O", 0.5981, 0.9208, 0.1862], ["O", 0.3079, 0.7921, 0.9045], ["Hf", 0.4364, 0.3439, 0.3605], ["Ca", 0.8538, 0.9644, 0.4864], ["O", 0.1824, 0.6042, 0.9761], ["Hf", 0.6624, 0.978, 0.7987], ["Hf", 0.0794, 0.7427, 0.6147], ["Ca", 0.2353, 0.0903, 0.1745], ["O", 0.7094, 0.133, 0.7414], ["O", 0.965, 0.8067, 0.7552], ["Hf", 0.3482, 0.9795, 0.4925], ["Hf", 0.6557, 0.3118, 0.2396], ["O", 0.5817, 0.4447, 0.3417], ["Ca", 0.0073, 0.1943, 0.9672], ["O", 0.4453, 0.2321, 0.8682], ["O", 0.31, 0.9452, 0.3329], ["Hf", 0.8646, 0.1734, 0.6787], ["Hf", 0.2815, 0.264, 0.8667], ["O", 0.8655, 0.0679, 0.0517], ["O", 0.0376, 0.2739, 0.3567], ["O", 0.9799, 0.0964, 0.7892], ["Hf", 0.7061, 0.0037, 0.0711], ["Ca", 0.3816, 0.9713, 0.8891], ["O", 0.3887, 0.829, 0.5439], ["O", 0.6122, 0.4014, 0.6429], ["Ca", 0.3559, 0.734, 0.7046], ["O", 0.9605, 0.5584, 0.1177], ["O", 0.4603, 0.6107, 0.8235], ["Ca", 0.1923, 0.2554, 0.4564], ["Ca", 0.5198, 0.4092, 0.8183], ["Hf", 0.8173, 0.7441, 0.6241], ["Ca", 0.4185, 0.8492, 0.1649], ["Ca", 0.9712, 0.4053, 0.2377], ["Ca", 0.5785, 0.8542, 0.5615], ["O", 0.6951, 0.4392, 0.1316], ["O", 0.4012, 0.587, 0.551], ["O", 0.0145, 0.8095, 0.2122], ["Hf", 0.8983, 0.1989, 0.3975], ["Ca", 0.047, 0.4536, 0.7154], ["O", 0.3694, 0.0082, 0.0722], ["O", 0.8083, 0.8754, 0.1577], ["Hf", 0.077, 0.4754, 0.0021], ["O", 0.3029, 0.2528, 0.2898], ["O", 0.3579, 0.4851, 0.2846], ["O", 0.7732, 0.6665, 0.2509], ["O", 0.8695, 0.06, 0.3104], ["Ca", 0.5928, 0.2206, 0.5792], ["O", 0.5892, 0.0376, 0.9485], ["O", 0.7849, 0.647, 0.9982], ["O", 0.7813, 0.1664, 0.5238], ["O", 0.7541, 0.674, 0.7737], ["Hf", 0.1556, 0.8451, 0.3146], ["O", 0.3225, 0.4018, 0.7674], ["O", 0.8127, 0.313, 0.3113], ["Hf", 0.8039, 0.4671, 0.0078], ["Hf", 0.6692, 0.7942, 0.2831], ["O", 0.7022, 0.4341, 0.8838], ["O", 0.2231, 0.1148, 0.8027], ["O", 0.9905, 0.1066, 0.5638], ["O", 0.4861, 0.3207, 0.1764], ["O", 0.7523, 0.8964, 0.9169]]}, "structure_after_r2scan": {"lattice_angstrom": [[11.778, -0.153, 0.156], [-0.153, 11.631, -0.258], [0.156, -0.258, 11.744]], "sites_fractional": [["O", 0.9702, 0.7726, 0.9837], ["Ca", 0.3488, 0.6725, 0.4055], ["Ca", 0.533, 0.5538, 0.187], ["Hf", 0.3055, 0.3836, 0.1536], ["Ca", 0.9403, 0.9415, 0.8993], ["O", 0.3773, 0.3394, 0.5188], ["O", 0.6864, 0.6887, 0.5451], ["Ca", 0.5816, 0.5319, 0.5209], ["O", 0.0801, 0.0048, 0.0517], ["O", 0.8957, 0.3251, 0.6792], ["Ca", 0.6346, 0.0657, 0.3464], ["O", 0.3851, 0.4782, 0.0351], ["O", 0.9511, 0.5152, 0.8817], ["Ca", 0.624, 0.7158, 0.9086], ["O", 0.9279, 0.348, 0.043], ["O", 0.6614, 0.1577, 0.1612], ["O", 0.5131, 0.7312, 0.309], ["O", 0.5655, 0.2375, 0.3795], ["O", 0.943, 0.6086, 0.6616], ["Ca", 0.1583, 0.8021, 0.0193], ["O", 0.7594, 0.9068, 0.657], ["O", 0.2413, 0.7701, 0.1869], ["Ca", 0.7705, 0.4634, 0.7131], ["O", 0.1565, 0.3896, 0.575], ["O", 0.1425, 0.4216, 0.1453], ["O", 0.0925, 0.0036, 0.2891], ["O", 0.191, 0.6188, 0.6663], ["Hf", 0.2992, 0.4621, 0.6214], ["O", 0.4911, 0.703, 0.0581], ["O", 0.153, 0.8919, 0.6604], ["O", 0.2375, 0.0933, 0.557], ["Hf", 0.961, 0.9784, 0.1778], ["Hf", 0.1169, 0.0537, 0.6729], ["Hf", 0.3666, 0.635, 0.9631], ["O", 0.1627, 0.7477, 0.4474], ["O", 0.7011, 0.8964, 0.4082], ["O", 0.5273, 0.8884, 0.7585], ["O", 0.9437, 0.7902, 0.5186], ["Hf", 0.8809, 0.7105, 0.1308], ["O", 0.5053, 0.0375, 0.5027], ["Ca", 0.484, 0.1753, 0.0487], ["Hf", 0.9047, 0.6746, 0.8524], ["O", 0.2766, 0.2433, 0.0404], ["O", 0.1217, 0.3476, 0.8914], ["O", 0.5985, 0.933, 0.1908], ["O", 0.3176, 0.7928, 0.9036], ["Hf", 0.4336, 0.3457, 0.3592], ["Ca", 0.868, 0.9537, 0.4759], ["O", 0.1869, 0.6052, 0.9719], ["Hf", 0.6638, 0.979, 0.7995], ["Hf", 0.0804, 0.7363, 0.6099], ["Ca", 0.2312, 0.0947, 0.169], ["O", 0.704, 0.135, 0.7427], ["O", 0.9639, 0.8035, 0.7542], ["Hf", 0.3506, 0.9773, 0.4951], ["Hf", 0.6563, 0.3197, 0.2428], ["O", 0.5796, 0.4526, 0.3451], ["Ca", 0.0102, 0.1922, 0.9663], ["O", 0.4417, 0.223, 0.867], ["O", 0.308, 0.9377, 0.3383], ["Hf", 0.859, 0.1653, 0.6738], ["Hf", 0.2804, 0.263, 0.8687], ["O", 0.8698, 0.0676, 0.0523], ["O", 0.0352, 0.2791, 0.3536], ["O", 0.9713, 0.0951, 0.7841], ["Hf", 0.7073, 0.0081, 0.0715], ["Ca", 0.3888, 0.9756, 0.89], ["O", 0.3878, 0.8287, 0.5488], ["O", 0.6088, 0.3988, 0.6477], ["Ca", 0.3643, 0.7308, 0.7098], ["O", 0.9568, 0.5591, 0.1178], ["O", 0.4668, 0.6089, 0.8302], ["Ca", 0.1864, 0.2462, 0.4518], ["Ca", 0.5201, 0.4067, 0.8252], ["Hf", 0.8176, 0.7426, 0.6281], ["Ca", 0.4163, 0.8594, 0.1716], ["Ca", 0.9681, 0.4072, 0.2366], ["Ca", 0.5817, 0.8559, 0.5576], ["O", 0.6992, 0.4405, 0.1336], ["O", 0.4044, 0.5855, 0.5607], ["O", 0.0051, 0.8096, 0.2168], ["Hf", 0.8957, 0.2042, 0.401], ["Ca", 0.0445, 0.4493, 0.7135], ["O", 0.37, 0.0122, 0.0737], ["O", 0.8055, 0.8768, 0.1531], ["Hf", 0.0786, 0.4784, 0.0024], ["O", 0.2976, 0.2575, 0.2859], ["O", 0.3579, 0.4904, 0.2917], ["O", 0.7548, 0.666, 0.2367], ["O", 0.8682, 0.0642, 0.3075], ["Ca", 0.5846, 0.2183, 0.5806], ["O", 0.5918, 0.0396, 0.9516], ["O", 0.7856, 0.6414, 0.9936], ["O", 0.7734, 0.1525, 0.5197], ["O", 0.7553, 0.6663, 0.7737], ["Hf", 0.1531, 0.8422, 0.3095], ["O", 0.3264, 0.3987, 0.7703], ["O", 0.8087, 0.3156, 0.3211], ["Hf", 0.8064, 0.461, 0.0058], ["Hf", 0.6629, 0.8014, 0.2755], ["O", 0.7053, 0.4211, 0.884], ["O", 0.2128, 0.1157, 0.803], ["O", 0.9897, 0.1055, 0.5563], ["O", 0.4869, 0.3269, 0.1777], ["O", 0.7499, 0.8954, 0.9149]]}, "run_times": ["r²SCAN and HSE06 on the channel's crystal in our DFT code (8 atoms): 8 s on 16 vCPUs (Intel Xeon).", "melt, quench and vibrations of the glass with PET-MAD, 6 runs (105 atoms): 2,150 to 2,675 s each on 4 vCPUs (AMD EPYC).", "r²SCAN relaxation of the glass in our DFT code, 6 runs (105 atoms): 153 to 1,442 s each on 16 vCPUs (AMD EPYC, Intel Xeon).", "levels of the glass in our DFT code, once with HSE06 and twice with dielectric-dependent PBE0, 6 runs (105 atoms): 426 to 1,017 s each on 16 vCPUs (AMD EPYC, Intel Xeon).", "melt and quench of the insulator on the channel with PET-MAD, 10 runs (275 atoms): 620 to 1,022 s each on 16 vCPUs (AMD EPYC, Intel Xeon).", "r²SCAN relaxation of the stack in our DFT code, 10 runs (371 atoms): 249 to 514 s each on 16 vCPUs (AMD EPYC, Intel Xeon)."]}